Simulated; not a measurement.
{"step": "SiH3Cl* → SiH2Cl* + H*", "face": "Mo₅Si₃(110)", "about": "Part of a network of reactions for the thermal atomic layer deposition of Mo5Si3 on itself. The slab was cut from the crystal at rev-vdW-DF2's lattice (a = 9.661, c = 4.905 Å), and is 6.8 Å thick, with its lowest 39% of atoms held and Si outermost. In rev-vdW-DF2 it had the lowest surface energy of 18 endings of 3 low-index faces that aren't polar, each in its smallest cell, at chemical potentials midway between those of the film's equilibria with its two neighbouring solids. In rev-vdW-DF2's tests of this slab with Cl, CO and an adatom, a finer k-mesh than the energies' moved an energy of adsorption by up to 0.01 eV (0.7%), a wider cell (where the site was the same) by 0.010 eV (0.5%), and more held layers by 0.11 eV (5.8%), where the percentages are of those energies' mean size.", "method": "Plane-wave PAW DFT in our DFT code. rev-vdW-DF2 made the structures and vibrations, from starts that learned potentials proposed, and r²SCAN+rVV10, optB88-vdW and RPBE are single points on those structures. optB88-vdW is close kin to rev-vdW-DF2, so their agreement shows little, and RPBE has no dispersion, so it binds large fragments too weakly. A star marks what is adsorbed. Each fragment is alone in its cell on a clean face, where a film that grows is crowded and rough. Energies are electronic, with no zero-point energy unless they say so. The slab is Mo30Si24, with its lowest 21 atoms held, in a cell of 1.01 nm² by 22.5 Å, with a dipole correction. Its k-mesh is 2×2 shifted for structures and 3×3 for energies, which are extrapolated from a Gaussian smearing of 0.2 eV. Each energy had a search for lower electronic states. rev-vdW-DF2's also tested for a magnet, and the other methods have spin only where it found one. Wavenumbers are with the slab held still, so by the reduced mass the stretch of a bond to one of its atoms is too low, by up to about half where that atom is much the lighter. Reactants and products are each at their lowest found, and apart, from runs that aren't among those timed here. For a metal complex that any cycle doses, a whole silane, H2, O2, O3 and N2O, that is only among the forms in which it lands from the gas. Free molecules and solids were relaxed in rev-vdW-DF2 too, in cells and meshes of their own, and each method has one cutoff for them and the slab. Atoms count as bonded within 1.22 times the sum of their covalent radii plus 0.1 Å, and hollows of different stacking aren't told apart.", "search": "The learned potential PET-MAD began 18 scans and 40 guesses with the bonds half made, and refined the lowest, which it also tried at 24 other places. Another learned potential climbed from 32 copies of the lowest tops. DFT tried 3 of the lowest paths, and a lower one may exist. Moves between sites and conformers are taken to be faster than the step. One calculator jumped between all these structures, which is the likely cause of any warning on its trajectory's energy.", "known_errors": ["Against 15 barriers of small molecules on Ru, Rh, Ir and NiAl, derived from measurements (three are those of functionals that match molecular beams, one of them RPBE), the mean absolute error was 0.41 eV (46% of the mean size) in rev-vdW-DF2, 0.50 (55%) in r²SCAN+rVV10, 0.35 (39%) in optB88-vdW and 0.16 (18%) in RPBE. On average rev-vdW-DF2 put the 7 from the gas 0.56 eV (77%) too low, the 5 splittings on the surface 0.29 eV (31%) too low and the 3 recombinations 0.28 eV (22%) too high. In rev-vdW-DF2, 29 differences between them of over 0.2 eV (0.87 on average) were 58% off, and 86% had the right sign. So rev-vdW-DF2 missed our pass mark (0.2 eV and 25%, with differences under 50% off and 85% right in sign). RPBE met it. Trends between faces are barely tested. No measured case had a halogen, a precursor or a large ligand, or was on Mo or a silicide.", "A random 162 steps were searched again on PET-MAD alone, about three times as hard and from another seed. In rev-vdW-DF2 its top was over 0.1 eV lower (about 14% of a typical barrier) in 24, and that much higher in 11. Only 10 of the lower ones were converged saddles that lead to the products, and those were at most 0.5 eV lower.", "As a test of the program alone, VASP made r²SCAN+rVV10 single points on the same structures for 1099 steps of smaller fragments without spin. Its barriers differed from our DFT code's by a mean 0.004 eV (0.6% of their mean size), and by at most 0.03."], "outcome": "The top is a saddle that was converged on DFT's forces, with a negative curvature along its mode. DFT relaxations from its two sides gave the structures before and after it. Those could stop at 0.05 eV/Å, so either may be a shelf and no true minimum.", "top_above_the_reactants_eV": {"rev-vdW-DF2": 0.01, "r²SCAN+rVV10": 0.01, "optB88-vdW": 0.01, "RPBE": 0.01, "range": "0.00 eV, of values near zero (0.00 eV without RPBE)"}, "top_above_the_free_molecule_eV": {"rev-vdW-DF2": -1.29, "r²SCAN+rVV10": -1.42, "optB88-vdW": -1.18, "RPBE": -0.55, "range": "0.87 eV, 78% of their mean size (0.24 eV without RPBE)", "signs": "agree"}, "reaction_energy_eV": {"rev-vdW-DF2": -0.74, "r²SCAN+rVV10": -0.75, "optB88-vdW": -0.78, "RPBE": -0.73, "range": "0.05 eV, 7% of their mean size (0.04 eV without RPBE)", "signs": "agree"}, "rates": {"about": "By transition-state theory, at kT/h over the highest in free energy of the top and the two sides, with no tunnelling, diffusion or count of equivalent paths. Where two fragments meet, a constant is per site, and is to be multiplied by both coverages. The adsorbate's atoms vibrate harmonically on a rigid slab, with imaginary modes and those under 50 cm⁻¹ raised to that, which understates the entropy of what is loosely bound.", "°C": [200, 300, 400], "forward": {"rev-vdW-DF2_zero_point_change_to_the_top_eV": -0.02, "rev-vdW-DF2_prefactor_over_the_top_at_300_°C_per_s": "3.8e+12", "log10_rate_constant_per_s": {"rev-vdW-DF2": [12.7, 12.7, 12.7], "r²SCAN+rVV10": [12.7, 12.7, 12.7], "optB88-vdW": [12.7, 12.7, 12.7], "RPBE": [12.7, 12.7, 12.7], "range": [0.0, 0.0, 0.0], "range_without_RPBE": [0.0, 0.0, 0.0]}}, "backward": {"rev-vdW-DF2_zero_point_change_to_the_top_eV": -0.03, "rev-vdW-DF2_prefactor_over_the_top_at_300_°C_per_s": "5.8e+12", "log10_rate_constant_per_s": {"rev-vdW-DF2": [5.0, 6.4, 7.4], "r²SCAN+rVV10": [5.0, 6.4, 7.3], "optB88-vdW": [4.6, 6.0, 7.1], "RPBE": [5.2, 6.5, 7.5], "range": [0.6, 0.5, 0.4], "range_without_RPBE": [0.4, 0.4, 0.3]}}, "from_the_gas": {"about": "Of an ideal gas that is trapped at every collision, and then either leaves or takes this step, on 15 sites a nm².", "collisions_per_site_and_s_at_10_Pa": [9900.0, 9000.0, 8300.0], "log10_chance_per_collision": {"rev-vdW-DF2": [0.0, 0.0, 0.0], "r²SCAN+rVV10": [0.0, 0.0, 0.0], "optB88-vdW": [0.0, 0.0, 0.0], "RPBE": [0.0, 0.0, -0.2], "range": [0.0, 0.0, 0.2], "range_without_RPBE": [0.0, 0.0, 0.0]}}}, "in_rev-vdW-DF2": {"apart": {"SiH3Cl*": "Si to 2 Mo; H to 1 Mo (×2)", "H*": "H to 2 Mo", "SiH2Cl*": "Si to 2 Mo; H to 1 Mo"}, "along_the_path": {"before": {"eV_against_the_top_on_the_structures_mesh": -0.01, "parting_Si1–H3_Å": 1.68, "bonded": "Si to 2 Mo; H to 1 Mo (×2)"}, "top": {"eV_against_the_top_on_the_structures_mesh": 0.0, "parting_Si1–H3_Å": 1.83, "bonded": "Si to 2 Mo; H to 1 Mo (×2)"}, "after": {"eV_against_the_top_on_the_structures_mesh": -0.02, "parting_Si1–H3_Å": 2.18, "bonded": "Si to 2 Mo; H to 1 Mo; H to 1 Mo and 1 Si"}}, "at_the_top": {"bonds_to_the_slab_Å": {"Si1–Mo(s)": [2.49, 2.61], "H2–Mo(s)": [1.8], "H3–Mo(s)": [1.78]}, "own_bonds_Å": {"Si1–H2": 1.65, "Si1–H3": 1.83, "Si1–H4": 1.49, "Si1–Cl5": 2.09}, "bader_charge_e": -0.43, "bader_charges_e": {"Si1": 1.84, "H2": -0.53, "H3": -0.35, "H4": -0.63, "Cl5": -0.75}, "work_function_eV": {"clean": 4.92, "with_it": 5.0}, "d_band_centre_of_the_bonded_atoms_when_clean_eV": -0.32, "largest_move_of_a_slab_atom_Å": 0.22, "wavenumbers_cm-1": "123i 46 71 137 275 394 426 496 636 720 784 1300 1570 1619 2140", "structure_Å": "Si1 0.00 0.00 1.31; H2 -0.87 -1.36 0.97; H3 0.57 1.67 0.80; H4 -0.93 0.66 2.27; Cl5 1.39 -0.95 2.56; Mo(s) 0.87 0.97 -0.81; Mo(s) -1.01 -1.14 -0.81"}}, "doubts": ["Some of these results are doubtful; see the notes after them."], "notes_on_the_results": {"doubts": ["On PET-MAD the molecule broke as it landed in 11 of 40 tries, so it probably also has a faster way to split than this one."]}, "run_times": ["a search for a fragment's poses with the learned potential PET-MAD (59 atoms): 254 s on 16 vCPUs (AMD EPYC).", "a search for a step's saddles with the learned potential PET-MAD (59 atoms): 610 s on 16 vCPUs (Intel Xeon).", "rev-vdW-DF2 search for a saddle and its ends in our DFT code, with the learned potential PET-MAD choosing the steps, 2 runs (59 atoms): 129 to 180 s each on 16 vCPUs (AMD EPYC).", "rev-vdW-DF2 relaxation of a slab in our DFT code (54 atoms): 20 s on 16 vCPUs (AMD EPYC).", "rev-vdW-DF2 single point on a slab in our DFT code, with a search for lower electronic states, 3 runs (54 to 59 atoms): 14 to 296 s each on 16 vCPUs (AMD EPYC, Intel Xeon).", "r²SCAN+rVV10 single point on a slab in our DFT code, with a search for lower electronic states, 2 runs (54 to 59 atoms): 54 to 105 s each on 16 vCPUs (AMD EPYC, Intel Xeon).", "optB88-vdW single point on a slab in our DFT code, with a search for lower electronic states, 2 runs (54 to 59 atoms): 19 to 47 s each on 16 vCPUs (AMD EPYC, Intel Xeon).", "RPBE single point on a slab in our DFT code, with a search for lower electronic states, 2 runs (54 to 59 atoms): 16 to 93 s each on 16 vCPUs (AMD EPYC).", "searches for saddles and their ends with a learned potential, and not DFT (59 atoms): 17 s on one shared H100.", "rev-vdW-DF2 force constants of an adsorbate by finite differences in our DFT code (59 atoms): 521 s on 16 vCPUs (Intel Xeon)."]}